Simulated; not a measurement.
{"material": "amorphous SiO₂/largely crystalline HfO₂ with an oxide layer of 50% Dy and 50% Gd", "family": "dipole layers between amorphous silica and largely crystalline hafnia", "design": {"dopant": "Dy", "codopant": "Gd", "share": 50}, "added_cations_1e14_per_cm2": {"Dy": 3.63, "Gd": 3.63}, "method": "Learned potentials made this structure. NEP89 quenched the two films, and PET-MAD relaxed them, and then, with every mass set to 25 u, melted the middle of the stack at 5000 K, held it at 3200 K for 4.5 ps, cooled it to 1400 K in 9 ps and then to 100 K, and relaxed it. r²SCAN in VASP at 420 eV (PAW, Γ point, dipole correction) then relaxed it for up to 12 steps, towards 0.12 eV/Å. Atoms tagged 0 stayed where the potentials put them, and those tagged 2 moved as one body. A threshold shift is the vacuum step of a blank, which is the same stack with a layer of HfO₂, less this stack's. The learned potential is poor for open 4f shells, so it melted Y in place of Dy, and only the DFT relaxation tells the two apart. There Dy is trivalent, with its 4f electrons held in the core, so their levels are left out of the gap. The learned potential is poor for open 4f shells, so it melted Y in place of Gd, and only the DFT relaxation tells the two apart. There Gd is trivalent, with its 4f electrons held in the core, so their levels are left out of the gap. Our DFT code has no PAW file of Eu, Gd or Yb with 4f in the core, so VASP calculated these cells. The undoped ones are our DFT code's.", "check_against_measurements": "This method missed its check: for six elements, differences between mean shifts were 0.32 V off, where 0.25 was allowed and predicting no change gives 0.44. That supports a large change's direction, and not its size. The other quantities are unchecked. Measured with Dy alone, in other stacks: about −0.25 V from a 1 nm cap, of which an unknown share reached the interface (Van Elshocht et al., Journal of Vacuum Science and Technology B 27, 209, 2009). Measured with Gd alone, in other stacks: about −0.35 V from a cap of unknown dose, though +0.11 V without the gate's silicon overlayer (Caraveo-Frescas et al., Applied Physics Letters, 2012).", "limits": "There is no silicon channel, gate metal or fixed charge, and the layer was put at the interface by hand. The potentials have no explicit long-range electrostatics. PET-MAD's energies favour large dipoles more than r²SCAN's do, so it probably exaggerates differences between layers. The slab's free faces can set its gap. The melt's height is fixed by an assumed volume for each oxide, which the added thickness mostly repeats.", "note": "This is one small glass. Its step scatters from glass to glass by 0.6 to 1.2 V, depending on the layer, so only the mean of many is a prediction. A state's shares are of its weight inside VASP's PAW spheres, and another division would give other shares.", "caution": "Some of these results are doubtful; see the notes after them.", "zero_of_the_shifts": "The blank only adds HfO₂ to HfO₂, which should shift nothing, yet its vacuum step lies 0.26 ± 0.05 V from that of the stack with no layer, for an unknown cause. So the zero of these shifts is unsure by about that much, and those from the blank were mostly more negative than the measured ones.", "threshold_shift_of_all_cells_V": {"mean": -0.397, "standard_error": 0.07, "cells": 128, "mean_from_the_stack_with_no_layer": -0.133}, "r2SCAN": {"vacuum_step_hafnia_less_silica_eV": -1.345, "slab_gap_eV": 3.771, "highest_filled_state_shares": {"O": 0.75, "Si": 0.0, "Hf": 0.01, "Dy": 0.05, "Gd": 0.19}, "lowest_empty_state_shares": {"O": 0.13, "Si": 0.0, "Hf": 0.87, "Dy": 0.0, "Gd": 0.0}, "threshold_shift_V": -0.512, "largest_force_left_eV_per_angstrom": 0.337, "dopants": {"Dy": {"effective_coordination_number": 5.16, "oxygen_bond_angstrom": 2.246, "share_of_its_oxygens_on_Si": 0.28, "share_of_its_oxygens_on_Hf": 0.5}, "Gd": {"effective_coordination_number": 5.33, "oxygen_bond_angstrom": 2.28, "share_of_its_oxygens_on_Si": 0.19, "share_of_its_oxygens_on_Hf": 0.62}}, "Si_O_Si_bridges": 47, "oxygens_on_one_Si": 3, "O_O_bonds": 0}, "structure_from_the_learned_potentials": {"cell_angstrom": [10.5, 10.5, 29.0], "elements": "O O Si O Si O O O O O Si Si O O O O O O O Si O O Si O O O O O Si O O O O Si O Si O Si O O Si O O O Si O O O Si O Si Si Si Si Si O O O O O O O O O Si Si Si Si O Si O Si Hf O O O Hf Hf O O O O O O Hf Hf O O O O O O O O O O O O O O O Hf Hf O O Hf Hf O O Hf Hf O O O Hf O O Hf Hf Hf O Hf O O O O O Hf O O Hf Hf O Hf O O O O Hf Hf O O Hf Hf Dy O Dy Dy O O O O O Dy O Gd O O O O Gd Gd Gd O", "tags": "00010011011110000011101100110101000001010110010010111111110011111000000011221221212122212111122122222211211112222122112211212112221121111212111211111111111111111111", "positions_angstrom": [[3.497, 2.172, 6.177], [4.709, 10.22, 8.504], [0.591, 2.062, 8.539], [7.462, 2.567, 9.153], [2.102, 1.363, 6.187], [1.678, 7.81, 5.079], [0.658, 2.01, 10.161], [1.811, 1.986, 12.485], [9.574, 1.588, 8.195], [8.622, 0.517, 10.415], [6.988, 4.018, 9.619], [9.578, 5.118, 11.178], [5.748, 3.839, 10.616], [1.025, 2.388, 5.522], [9.637, 4.157, 6.27], [4.038, 8.484, 5.731], [7.383, 0.137, 8.146], [5.687, 0.768, 6.337], [4.475, 8.403, 10.813], [4.679, 4.754, 11.433], [9.252, 6.175, 12.389], [10.448, 8.305, 8.812], [4.639, 1.027, 9.484], [10.396, 5.876, 10.012], [1.365, 6.654, 7.46], [8.922, 6.267, 7.891], [8.477, 7.566, 10.439], [2.304, 7.733, 9.727], [2.509, 8.99, 5.837], [8.007, 7.427, 13.916], [2.26, 10.498, 5.312], [3.349, 1.34, 10.415], [4.19, 7.248, 8.108], [8.236, 1.189, 9.014], [9.948, 6.637, 5.544], [6.011, 10.142, 7.478], [7.526, 5.428, 5.85], [3.872, 7.328, 9.735], [5.747, 3.474, 6.252], [8.692, 9.283, 12.378], [4.978, 2.168, 6.792], [8.192, 4.62, 10.51], [10.345, 3.83, 11.848], [4.911, 2.234, 8.435], [9.001, 5.64, 6.399], [6.532, 7.481, 12.047], [5.216, 6.1, 6.212], [1.629, 1.094, 7.736], [0.403, 2.31, 11.727], [0.963, 3.523, 7.899], [5.14, 8.29, 12.305], [9.479, 7.044, 9.262], [5.759, 0.778, 12.206], [3.274, 2.22, 11.803], [8.197, 7.634, 12.206], [4.201, 5.906, 10.393], [3.36, 3.791, 11.556], [5.251, 5.136, 12.85], [6.573, 4.87, 8.305], [2.074, 9.091, 7.39], [7.309, 1.153, 12.696], [5.824, 0.842, 10.592], [9.834, 1.318, 12.543], [4.536, 1.718, 12.749], [8.62, 0.325, 11.993], [6.244, 4.941, 6.698], [4.938, 7.596, 6.74], [1.471, 7.997, 8.385], [6.199, 8.6, 7.012], [1.042, 6.544, 5.861], [1.518, 5.007, 5.577], [0.704, 3.779, 6.297], [9.893, 8.924, 19.741], [4.584, 5.188, 20.241], [6.358, 6.48, 22.106], [9.858, 3.957, 21.916], [6.156, 3.831, 19.804], [8.108, 5.365, 22.398], [8.103, 9.244, 23.852], [9.899, 7.542, 18.059], [6.358, 3.956, 21.914], [8.063, 4.796, 19.944], [2.857, 6.48, 22.107], [2.877, 7.742, 17.818], [4.607, 5.366, 22.398], [1.106, 0.117, 22.384], [8.11, 6.805, 23.918], [8.205, 10.24, 20.15], [9.856, 1.237, 22.098], [10.148, 10.134, 18.05], [4.532, 7.858, 19.82], [6.433, 7.177, 18.346], [4.583, 6.04, 16.134], [4.605, 9.245, 23.855], [4.607, 6.804, 23.921], [1.093, 5.185, 20.217], [6.354, 9.208, 21.902], [4.605, 3.991, 23.867], [9.857, 6.483, 22.096], [4.605, 1.549, 23.912], [9.858, 9.211, 21.9], [6.358, 7.955, 23.488], [4.532, 6.401, 18.311], [4.632, 10.312, 20.312], [2.857, 9.206, 21.901], [8.306, 6.311, 18.23], [10.006, 3.829, 19.816], [3.105, 3.348, 15.432], [4.448, 2.604, 19.954], [1.106, 5.365, 22.396], [9.858, 7.953, 23.483], [1.108, 3.991, 23.868], [1.106, 1.549, 23.914], [2.835, 5.176, 18.295], [2.857, 7.954, 23.489], [2.856, 1.232, 22.096], [4.957, 1.908, 16.863], [4.96, 1.059, 18.729], [9.857, 2.699, 23.496], [6.357, 2.698, 23.494], [5.49, 9.816, 12.759], [1.031, 1.243, 18.658], [8.106, 3.991, 23.87], [3.011, 0.154, 18.276], [2.855, 3.956, 21.913], [2.331, 9.758, 15.462], [4.375, 7.683, 13.607], [4.605, 0.116, 22.382], [1.102, 6.804, 23.918], [6.356, 1.232, 22.1], [4.89, 3.891, 16.197], [2.79, 3.794, 19.786], [8.107, 1.549, 23.916], [2.904, 9.076, 19.669], [1.121, 10.373, 20.225], [5.653, 4.556, 17.999], [1.224, 7.879, 19.848], [1.106, 9.244, 23.854], [1.18, 6.45, 18.345], [8.107, 0.119, 22.383], [6.279, 10.046, 18.241], [9.708, 2.265, 18.622], [6.461, 8.753, 19.785], [2.857, 2.698, 23.492], [8.174, 0.793, 18.016], [9.879, 3.966, 14.969], [8.27, 2.626, 14.614], [0.05, 10.008, 15.758], [8.63, 0.912, 15.824], [0.936, 1.442, 16.458], [8.017, 6.13, 16.315], [6.477, 3.87, 15.058], [6.759, 2.127, 19.01], [6.153, 6.298, 14.412], [8.245, 7.694, 19.947], [1.115, 3.799, 16.331], [0.424, 8.079, 14.858], [1.237, 6.02, 16.263], [2.359, 2.706, 18.071], [1.133, 2.609, 20.23], [3.041, 1.145, 16.052], [9.672, 6.312, 14.883], [2.607, 7.649, 15.368], [10.127, 4.95, 18.134]]}, "structure_after_r2SCAN": {"cell_angstrom": [10.5, 10.5, 29.0], "elements": "O O Si O Si O O O O O Si Si O O O O O O O Si O O Si O O O O O Si O O O O Si O Si O Si O O Si O O O Si O O O Si O Si Si Si Si Si O O O O O O O O O Si Si Si Si O Si O Si Hf O O O Hf Hf O O O O O O Hf Hf O O O O O O O O O O O O O O O Hf Hf O O Hf Hf O O Hf Hf O O O Hf O O Hf Hf Hf O Hf O O O O O Hf O O Hf Hf O Hf O O O O Hf Hf O O Hf Hf Dy O Dy Dy O O O O O Dy O Gd O O O O Gd Gd Gd O", "tags": "00010011011110000011101100110101000001010110010010111111110011111000000011221221212122212111122122222211211112222122112211212112221121111212111211111111111111111111", "positions_angstrom": [[3.497, 2.172, 6.177], [4.709, 10.22, 8.504], [0.591, 2.062, 8.539], [7.461, 2.562, 9.16], [2.102, 1.363, 6.187], [1.678, 7.81, 5.079], [0.725, 1.964, 10.145], [1.845, 1.926, 12.497], [9.574, 1.588, 8.195], [8.66, 0.478, 10.372], [6.989, 4.013, 9.611], [9.623, 5.08, 11.106], [5.75, 3.853, 10.602], [1.025, 2.388, 5.522], [9.637, 4.157, 6.27], [4.038, 8.484, 5.731], [7.383, 0.137, 8.146], [5.687, 0.768, 6.337], [4.614, 8.357, 10.713], [4.624, 4.725, 11.388], [9.3, 6.128, 12.312], [10.448, 8.305, 8.812], [4.644, 1.02, 9.473], [10.436, 5.853, 9.95], [1.365, 6.654, 7.46], [8.922, 6.267, 7.891], [8.54, 7.57, 10.416], [2.321, 7.779, 9.728], [2.509, 8.99, 5.837], [8.162, 7.481, 13.851], [2.26, 10.498, 5.312], [3.362, 1.252, 10.428], [4.19, 7.248, 8.108], [8.236, 1.189, 9.014], [9.948, 6.637, 5.544], [6.011, 10.142, 7.478], [7.526, 5.428, 5.85], [3.87, 7.308, 9.714], [5.747, 3.474, 6.252], [8.84, 9.278, 12.324], [4.978, 2.168, 6.792], [8.217, 4.602, 10.479], [10.393, 3.793, 11.75], [4.911, 2.234, 8.435], [9.001, 5.64, 6.399], [6.662, 7.385, 11.986], [5.216, 6.1, 6.212], [1.629, 1.094, 7.736], [0.471, 2.287, 11.696], [0.963, 3.523, 7.899], [5.294, 8.242, 12.189], [9.506, 7.034, 9.236], [5.837, 0.75, 12.153], [3.308, 2.14, 11.805], [8.32, 7.632, 12.167], [4.097, 5.861, 10.356], [3.358, 3.696, 11.494], [5.15, 5.14, 12.802], [6.573, 4.87, 8.305], [2.074, 9.091, 7.39], [7.38, 1.155, 12.612], [5.857, 0.876, 10.551], [9.889, 1.299, 12.478], [4.562, 1.6, 12.754], [8.68, 0.302, 11.942], [6.244, 4.941, 6.698], [4.938, 7.596, 6.74], [1.471, 7.997, 8.385], [6.199, 8.6, 7.012], [1.042, 6.544, 5.861], [1.518, 5.007, 5.577], [0.704, 3.779, 6.297], [10.076, 8.663, 19.172], [4.766, 4.896, 19.693], [6.559, 6.189, 21.524], [10.059, 3.666, 21.334], [6.338, 3.511, 19.254], [8.309, 5.074, 21.816], [8.305, 8.953, 23.27], [10.054, 7.238, 17.55], [6.559, 3.665, 21.332], [8.249, 4.504, 19.409], [3.058, 6.188, 21.525], [3.033, 7.486, 17.379], [4.808, 5.075, 21.816], [1.307, -0.174, 21.802], [8.312, 6.514, 23.336], [8.407, 9.975, 19.586], [10.058, 0.946, 21.516], [10.36, 9.85, 17.456], [4.701, 7.6, 19.321], [6.586, 6.911, 17.884], [4.756, 5.835, 15.768], [4.806, 8.954, 23.273], [4.809, 6.513, 23.339], [1.291, 4.895, 19.675], [6.556, 8.917, 21.32], [4.807, 3.7, 23.285], [10.059, 6.191, 21.514], [4.806, 1.258, 23.33], [10.059, 8.92, 21.318], [6.559, 7.664, 22.906], [4.7, 6.122, 17.86], [4.838, 10.045, 19.73], [3.058, 8.915, 21.319], [8.447, 6.031, 17.834], [10.207, 3.523, 19.263], [3.292, 3.194, 14.887], [4.65, 2.316, 19.397], [1.307, 5.074, 21.814], [10.059, 7.662, 22.901], [1.309, 3.7, 23.286], [1.308, 1.258, 23.332], [2.99, 4.889, 17.751], [3.058, 7.663, 22.907], [3.058, 0.941, 21.514], [5.166, 1.719, 16.301], [5.127, 0.795, 18.131], [10.058, 2.407, 22.914], [6.558, 2.407, 22.912], [5.689, 9.753, 12.647], [1.239, 0.964, 18.071], [8.307, 3.7, 23.288], [3.215, -0.141, 17.691], [3.057, 3.664, 21.331], [2.422, 9.608, 14.848], [4.51, 7.643, 13.449], [4.807, -0.175, 21.8], [1.304, 6.513, 23.336], [6.558, 0.941, 21.518], [5.052, 3.701, 15.679], [2.996, 3.494, 19.224], [8.308, 1.258, 23.334], [3.08, 8.816, 19.109], [1.314, 10.11, 19.645], [5.829, 4.286, 17.496], [1.38, 7.627, 19.342], [1.307, 8.953, 23.272], [1.344, 6.189, 17.886], [8.308, -0.172, 21.801], [6.443, 9.78, 17.673], [9.904, 1.972, 18.081], [6.608, 8.506, 19.233], [3.058, 2.407, 22.91], [8.357, 0.506, 17.486], [10.083, 3.809, 14.544], [8.422, 2.542, 14.3], [0.184, 9.863, 15.141], [8.781, 0.734, 15.335], [1.122, 1.238, 15.926], [8.083, 5.808, 15.952], [6.66, 3.786, 14.594], [6.945, 1.843, 18.444], [6.356, 6.216, 14.244], [8.413, 7.451, 19.435], [1.345, 3.606, 15.851], [0.601, 7.91, 14.372], [1.39, 5.849, 15.83], [2.634, 2.384, 17.53], [1.34, 2.333, 19.634], [3.25, 0.958, 15.409], [9.852, 6.154, 14.659], [2.761, 7.491, 14.974], [10.308, 4.681, 17.63]]}, "notes_on_the_results": {"known_limit": "Where our DFT code holds a lanthanide's 4f shell in the core, it uses pslibrary's PAW files with an added f projector. That projector was set by agreement with VASP, so a repeat in VASP isn't wholly independent. "}, "run_times": ["melt and quench of 2 cells with the learned potential PET-MAD, 64 runs (164 atoms): 2,118 to 5,476 s each on 4 vCPUs (AMD EPYC, Intel Xeon).", "r²SCAN relaxation in VASP, 128 runs (164 atoms): 1,031 to 5,583 s each on 16 vCPUs (AMD EPYC, Intel Xeon).", "HSE06 single point in VASP, 4 runs (164 atoms): 1,487 to 2,239 s each on 16 vCPUs (AMD EPYC)."]}